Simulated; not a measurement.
{"formula": "Sr2In3Sn2", "space_group": "C2/m", "property": "electric field gradients and quadrupole couplings", "method": {"name": "r²SCAN", "program": "dft", "known_error": "In our tests on 74 crystals, 83 quadrupole couplings of various elements lay typically 10% from the measured ones, and within 25% four times in five, though small ones can be far off."}, "notes": ["The gradients are for atoms at rest. Vzz is the tensor's principal value of largest size. A coupling is the size of eQVzz/h, for the isotope's tabulated quadrupole moment Q (Stone, IAEA, INDC(NDS)-0833, 2021). A site's number counts its element's sites in the structure's order.", "Spin–orbit coupling is left out, which can move the gradients at and beside In and Sn. In our tests it moved some heavy elements' by next to nothing, and Bi's in Bi₂Se₃ by over half.", "The remaining notes are on the crystal's structure and ground state.", "r²SCAN puts grey tin, the reference for Sn, about 0.1 eV per atom too far below white tin, the metal (against the real difference in Mehl et al., arXiv:2010.07168). So a metal's formation energy can be about 0.1 eV too high for each Sn atom, as our fit to measured intermetallics also finds, with a wide scatter. That changes its energy above the hull only where elemental Sn is a competing phase."], "caution": "Some of these results are doubtful; see the notes after them.", "structure": {"cell": {"a": 11.972, "b": 4.688, "c": 7.863, "beta": 107.71}, "sites": [["Sr", "4i", 0.3629, 0, 0.2169], ["In", "2a", 0, 0, 0], ["In", "4i", 0.1028, 0, 0.4313], ["Sn", "4i", 0.3355, 0, 0.7502]], "relaxed_in": "r²SCAN", "starting_structure": "a calculated one from the Alexandria database"}, "values": {"sites": {"Sr": {"Vzz_1e21_V_per_m2": 2.18, "asymmetry": 0.66, "isotope": "87Sr", "quadrupole_coupling_size_MHz": 16.1, "highest_NQR_line_MHz": 2.58}, "In1": {"Vzz_1e21_V_per_m2": -16.7, "asymmetry": 0.31, "Vzz_axis": "at 63° to its shortest bond (to In)", "isotope": "115In", "quadrupole_coupling_size_MHz": 311, "highest_NQR_line_MHz": 51.5}, "In2": {"Vzz_1e21_V_per_m2": 4.61, "asymmetry": 0.27, "Vzz_axis": "towards a neighbouring Sn", "isotope": "115In", "quadrupole_coupling_size_MHz": 86.0, "highest_NQR_line_MHz": 14.2}, "Sn": {"Vzz_1e21_V_per_m2": -6.53, "asymmetry": 0.8}}}, "ground_state": {"method": "r²SCAN", "program": "dft", "energy_above_hull_meV_per_atom": 43, "magnetic_order": "none"}, "notes_on_the_results": {"notes": ["By Löwdin's projections, In1's p orbital along the axis of Vzz holds 0.86 electrons, and the two across it 0.54 each on average; In2's p orbital along the axis of Vzz holds 0.65 electrons, and the two across it 0.69 each on average. These counts move charge from anions to cations, so they compare only between sites with like neighbours, and to about 0.03 electron. In our tests such counts followed large changes of a gradient, but not always those of about 10%.", "At Sr and Sn, a coarser mesh of k-points may change the gradient by up to a quarter, or by 0.04 × 10²¹ V/m² where it is small.", "Where the asymmetry is near 1, Vzz's sign and axis say little."]}, "run_times": {"this_property": ["r²SCAN single point with electric field gradients, 2 runs (7 atoms): 10 s (972 k-points) and 26 s (1,944 k-points) on 16 vCPUs (AMD EPYC).", "r²SCAN single point (7 atoms, 480 k-points): 12 s on 16 vCPUs (AMD EPYC).", "Together these used 13 vCPU-minutes."]}}